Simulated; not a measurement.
{"title": "Selective deposition: binding and first reactions of Mo(CO)₆ [hexacarbonylmolybdenum] on 4H-SiC(0001), with one OH on each top Si atom", "notation": "A star marks what is bound to the surface. CO is carbonyl.", "series": [{"series": "Selective deposition: Mo(CO)₆ [hexacarbonylmolybdenum] on each surface", "what_changes": "the surface"}, {"series": "Selective deposition: each precursor on 4H-SiC(0001), with one OH on each top Si atom", "what_changes": "the precursor"}], "method": {"slab": "The slab was cut from the bulk crystal, with 4 bilayers and an H-capped back. The lowest bilayer and its H are held. The best arrangements from annealing with the learned potential PET-MAD-S were at most 0.01 eV lower in DFT. For this record DFT relaxed all but the 36 held atoms of the slab's 132 (Si₄₈C₄₈H₂₄O₁₂), in a periodic cell of 10.65 by 10.65 Å at 120° (0.98 nm²) that is 32.5 Å high.", "dft": "Plane-wave PAW DFT, with a cutoff of 540 eV (around which the plane waves fade out), the Γ point alone, Gaussian smearing of 0.01 eV and a dipole correction. Each gas is one molecule in a box, at the same cutoff. Structures were converged on r²SCAN+rVV10's own forces, to 0.03 eV/Å unless a doubt says otherwise, by our optimiser, in which a learned potential only chooses the next point. Each energy is then a single point with a search for lower electronic states, magnetic ones included. The values in HSE06-D3(BJ), optB88-vdW, rev-vdW-DF2 and ωB97M-V are such single points on r²SCAN+rVV10's structures, and not those methods' own minima or saddles.", "search_for_poses": "Poses of the whole molecule were proposed by the learned potential PET-MAD-S 1.6.0 and another learned potential, from 240 starts and by brief heating. DFT relaxed 6 of the lowest. The bound state is the lowest that stayed whole, of those and of the reactions' own starts, and a lower one may exist.", "search_for_reactions": "The sorts of reaction were chosen by rule, from the molecule's groups and the face's sites. Each was searched with the potential PET-MAD (PET-MAD-S 1.6, learned from r²SCAN without spin), with D3(BJ) added, from many docked starts at a few sites of each kind and from the lowest poses, by climbing from half-made bonds and by driving them. A second search with a learned potential proposed further paths. DFT followed the likeliest paths of the likeliest sorts, going by their tops and by how firmly their products are held. A product is its own path's, and a lower one may lie at another site. A saddle has a negative curvature in DFT, and was followed down on both sides. No barrier was searched for between the gas, the bound state and a path's own start. A lower path, or another reaction altogether, may exist.", "warnings": "The optimiser's points go through the program's interface for dynamics, which can warn of a trajectory's energy whenever the search jumps to an unrelated structure. A real change of electronic state at a given structure shows against its single point, and is then listed as a doubt.", "states": "All of these are r²SCAN+rVV10's, unless a key names another method. An atom's number is its place in the cell, and a bonded neighbour is any atom within about 1.3 times the sum of the covalent radii, which at a saddle can be a mere contact. Energies count from the surface before the step, with any arriving gas far away. An imaginary wavenumber is from DFT's curvature along a direction that the optimiser's model gave, so its size is a lower limit. A slab's gap and edges are those of the whole thin slab at its k-points, surface states and underside included, so they aren't the material's own. Where a molecule has no bound empty level, its LUMO is a state of its box. The dipole is the whole cell's, and is positive where its positive end is on top. Lists of vibrations hold the other atoms still, and so can give a smaller imaginary one. Positions are those of the molecule and the atoms that hold it, with the vacuum along +z."}, "known_errors": ["This method's transition states missed our check against measurements: r²SCAN+rVV10 put 18 of 19, mostly of small molecules on silicon and metals, lower against the gas than experiments do, and was off by 0.38 eV on average (76% of their mean size, or 3.7 decades in a rate at 250 °C), and rev-vdW-DF2 by 0.30 eV (59%). A second check judged r²SCAN+rVV10's mean errors by pass marks that we fixed beforehand. Its measurements are mostly of small molecules, and its desorptions mostly of weakly bound ones, near 200 K. The 55 free-energy barriers to desorption from metals were 22% off, mostly too high, which passes, but is no better than guessing one value for all (rev-vdW-DF2 was 30% off, mostly too low, and misses). Without Au and Ag r²SCAN+rVV10's error is 32%, which would miss. The 31 on bare oxides and graphite were 18% off, which passes (rev-vdW-DF2 was 29% off, and misses). The 20 prefactors of desorption were 1.5 decades off, mostly too high, which only just passes, but is no better than guessing one value for all. The 16 free-energy barriers to a first reaction on metals were 26% off, mostly too low, which misses (rev-vdW-DF2 was 26% off, mostly too low, and misses). The 14 free-energy barriers to a layer's decomposition on metals were 51% off, mostly too high, which misses, and is no better than guessing one value for all (rev-vdW-DF2 was 50% off, and misses). The worst was four times too high, in a perfect layer that left its fragments no free site, and 3 more layers gave no value. The 10 chances that a precursor reacts at a collision were 4.2 decades off, too high in 8, which misses, and is no better than guessing one value for all (rev-vdW-DF2 was 4.0 decades off, too high in 8, and misses). About half of those references are our estimates from the dose that saturates a face, whereas the calculation is for its best site. The 12 chances that H₂ or CH₄ reacts at a collision with a metal were 1.6 decades off, too high in 12, which passes (rev-vdW-DF2 was 1.0 decades off, too high in 10, and passes). The 43 full layers' densities were 27% off, which misses. On metals the outcome was right for 42 of 43 molecules that react on heating, and 18 of 27 that leave whole, which misses. Another 5 of its slowest cases hadn't ended. No rate was checked for a precursor of Mo, Ru or Hf, on a native oxide, or for any precursor on a layer.", "In r²SCAN+rVV10, 39 bound states moved by 0.02 eV on average (1% of the binding), and by 0.2 eV at most. The tops of 34 fastest reactions moved by 0.11 eV (11% of the barrier): four were lower by 0.1 to 0.5 eV, and three were higher, the worst by 0.8 and 1.2 eV. Once a slower reaction's top fell by 0.5 eV, which made it the fastest. Both searches share their potentials and their rules for sites, so they can miss the same path.", "Outside the rates, energies are electronic ones, extrapolated to no smearing, with no zero-point, thermal or entropy terms and no spin–orbit coupling. They hold for this slab and coverage, and the slab's size wasn't varied for this case.", "The face is one ideal slab, without steps, defects or impurities other than any that its description names, and it carries one such molecule in each cell.", "These are calculated steps on ideal slabs, and no forecast of whether or where a film grows, even where the methods agree. A rule that we built on such steps called 22 of 50 published cases of selective deposition rightly (44%), where always saying “no selectivity” gets 25."], "doubts": ["The full, ordered layer is an idealised ending. It ends on a hexagonally stacked bilayer, which is one of this polytype's two sorts of terrace."], "binding": {"value": {"quantity": "adsorption energy, which is negative where it binds. With its sign turned it's the barrier to desorption, if none lies in the way of adsorption", "eV": {"r²SCAN+rVV10": -0.42, "HSE06-D3(BJ)": -0.45, "optB88-vdW": -0.5, "rev-vdW-DF2": -0.31, "ωB97M-V": -0.44}, "agreement": "The slab's 5 methods with dispersion agree on the sign, and span 0.19 eV, or 45% of r²SCAN+rVV10's value."}, "relaxed_poses_above_the_lowest_in_r²SCAN+rVV10_eV": "0.00, 0.00, 0.00, 0.00, 0.01, 0.02. These are the relaxations' own energies, before any search for a lower magnetic state.", "held_by": "no bond or hydrogen bond, going by distances", "shortest_distances_Å": {"its O to the face's H": 2.36}, "states": {"the surface alone": {"bonded_neighbours_Å": {"H118": "O117 0.97", "H132": "O131 0.97"}, "bader_charges_e": {"H118": 0.63, "H132": 0.63}, "gap_eV": {"r²SCAN+rVV10": 2.78, "HSE06-D3(BJ)": 3.37}, "band_edges_from_the_vacuum_eV": {"r²SCAN+rVV10": {"highest_filled": -5.78, "lowest_empty": -3.0}, "HSE06-D3(BJ)": {"highest_filled": -6.28, "lowest_empty": -2.91}}, "dipole_e_Å": -0.86}, "the free molecule": {"bonded_neighbours_Å": {"Mo133": "C142 2.05, C134 2.05, C140 2.05, C138 2.05, C136 2.05, C144 2.05", "O135": "C134 1.14", "O139": "C138 1.14"}, "bader_charges_e": {"Mo133": 1.45, "O135": -1.18, "O139": -1.18}, "homo_lumo_gap_eV": {"r²SCAN+rVV10": 3.91, "HSE06-D3(BJ)": 4.64}}, "the bound molecule": {"bonded_neighbours_Å": {"H118": "O117 0.97", "H132": "O131 0.97", "Mo133": "C140 2.05, C136 2.05, C144 2.05, C134 2.06, C138 2.06, C142 2.06", "O135": "C134 1.14", "O139": "C138 1.14"}, "bader_charges_e": {"H118": 0.63, "H132": 0.63, "Mo133": 1.45, "O135": -1.18, "O139": -1.18, "sum over the atoms from the gas": 0.0}, "gap_eV": {"r²SCAN+rVV10": 2.78, "HSE06-D3(BJ)": 3.37}, "dipole_e_Å": -0.87}}, "vibrations": {"method": "r²SCAN+rVV10, harmonic, with imaginary wavenumbers written as negative", "moving_atoms": "C6MoO6", "zero_point_energy_less_the_reactants_eV": 0.01, "wavenumbers_per_cm": [2163, 2064, 2064, 2056, 2032, 2031, 622, 617, 617, 529, 527, 526, 486, 485, 484, 422, 406, 406, 390, 389, 387, 343, 340, 340, 104, 98, 97, 81, 78, 76, 65, 64, 57, 34, 28, 27, 20, 11, 10]}, "positions_Å": "O117 0.12 6.05 16.91; H118 -0.68 5.71 17.33; O131 2.79 10.86 16.91; H132 2.00 11.22 17.34; Mo133 1.33 7.81 21.18; C134 -0.23 7.01 20.10; O135 -1.13 6.56 19.56; C136 -0.04 8.71 22.42; O137 -0.79 9.20 23.12; C138 1.33 9.53 20.05; O139 1.31 10.53 19.49; C140 1.30 6.15 22.39; O141 1.28 5.23 23.06; C142 2.75 6.87 20.03; O143 3.58 6.31 19.47; C144 2.85 8.59 22.31; O145 3.70 9.02 22.94"}, "reactions": [{"sort": "loss of its CO to the gas", "equation": "Mo(CO)₆ → Mo(CO)₅* + CO", "reacting_bonds": {"where_the_path's_search_began": "at an OH bonded to one Si", "bonds_to_form": ["Mo133–O113"], "bonds_to_break": ["Mo133–C134"]}, "outcome": "One saddle was found on the path.", "values": [{"quantity": "barrier, from the bound molecule to the highest saddle", "eV": {"r²SCAN+rVV10": 1.49, "HSE06-D3(BJ)": 1.44, "optB88-vdW": 1.43, "rev-vdW-DF2": 1.51, "ωB97M-V": 1.36}, "agreement": "The slab's 5 methods with dispersion span 0.15 eV, or 10% of r²SCAN+rVV10's value."}, {"quantity": "energy of the highest saddle, from the reactants apart", "eV": {"r²SCAN+rVV10": 1.07, "HSE06-D3(BJ)": 0.99, "optB88-vdW": 0.93, "rev-vdW-DF2": 1.2, "ωB97M-V": 0.91}, "agreement": "The slab's 5 methods with dispersion agree on the sign, and span 0.29 eV, or 27% of r²SCAN+rVV10's value."}, {"quantity": "reaction energy with all the products on the surface, from the reactants apart", "eV": {"r²SCAN+rVV10": 0.51, "HSE06-D3(BJ)": 0.44, "optB88-vdW": 0.38, "rev-vdW-DF2": 0.71, "ωB97M-V": 0.31}, "agreement": "The slab's 5 methods with dispersion agree on the sign, and span 0.40 eV, or 78% of r²SCAN+rVV10's value."}, {"quantity": "reaction energy with the by-product in the gas, from the reactants apart", "eV": {"r²SCAN+rVV10": 0.68, "HSE06-D3(BJ)": 0.6, "optB88-vdW": 0.6, "rev-vdW-DF2": 0.85, "ωB97M-V": 0.48}, "agreement": "The slab's 5 methods with dispersion agree on the sign, and span 0.37 eV, or 54% of r²SCAN+rVV10's value."}, {"quantity": "desorption energy of the by-product, which includes the surface's relaxation afterwards, with no barrier searched for", "eV": {"r²SCAN+rVV10": 0.17, "HSE06-D3(BJ)": 0.16, "optB88-vdW": 0.21, "rev-vdW-DF2": 0.13, "ωB97M-V": 0.17}, "agreement": "The slab's 5 methods with dispersion agree on the sign, and span 0.08 eV, or 47% of r²SCAN+rVV10's value."}], "states": [{"state": "the path's start", "is": "a minimum", "energy_eV": -0.42, "lengths_Å": {"Mo133–O113": 4.61, "Mo133–C134": 2.06}, "bonded_neighbours_Å": {"O113": "H114 0.97, Si87 1.66", "Mo133": "C144 2.05, C140 2.05, C142 2.05, C136 2.06, C138 2.06, C134 2.06", "C134": "O135 1.14, Mo133 2.06"}, "bader_charges_e": {"O113": -1.46, "Mo133": 1.45, "C134": 0.93, "sum over the atoms from the gas": 0.0}, "gap_eV": {"r²SCAN+rVV10": 2.78, "HSE06-D3(BJ)": 3.37}, "dipole_e_Å": -0.88}, {"state": "the saddle", "is": "a saddle", "energy_eV": 1.07, "lengths_Å": {"Mo133–O113": 3.34, "Mo133–C134": 3.23}, "angles_deg": {"C134–Mo133–O113": 63}, "imaginary_wavenumber_per_cm": 86, "bonded_neighbours_Å": {"O113": "H114 0.97, Si87 1.67", "Mo133": "C144 1.93, C138 2.04, C136 2.04, C140 2.05, C142 2.05", "C134": "O135 1.13"}, "bader_charges_e": {"O113": -1.46, "Mo133": 1.39, "C134": 1.17}, "gap_eV": {"r²SCAN+rVV10": 2.47, "HSE06-D3(BJ)": 3.17}, "dipole_e_Å": -1.28}, {"state": "the path's end", "is": "a minimum", "energy_eV": 0.51, "lengths_Å": {"Mo133–O113": 2.48, "Mo133–C134": 4.62}, "bonded_neighbours_Å": {"O113": "H114 0.98, Si87 1.68, Mo133 2.48", "Mo133": "C144 1.95, C136 2.04, C138 2.04, C140 2.05, C142 2.06, O113 2.48", "C134": "O135 1.13"}, "bader_charges_e": {"O113": -1.47, "Mo133": 1.43, "C134": 1.21}, "gap_eV": {"r²SCAN+rVV10": 2.25, "HSE06-D3(BJ)": 2.7}, "dipole_e_Å": -1.48}, {"state": "the surface after the step", "is": "a minimum", "lengths_Å": {"Mo133–O113": 2.48}, "bonded_neighbours_Å": {"O113": "H114 0.98, Si87 1.68, Mo133 2.48", "Mo133": "C144 1.95, C136 2.04, C140 2.04, C138 2.04, C142 2.05, O113 2.48"}, "bader_charges_e": {"O113": -1.47, "Mo133": 1.43}, "gap_eV": {"r²SCAN+rVV10": 2.24, "HSE06-D3(BJ)": 2.68}, "band_edges_from_the_vacuum_eV": {"r²SCAN+rVV10": {"highest_filled": -6.42, "lowest_empty": -4.18}, "HSE06-D3(BJ)": {"highest_filled": -6.78, "lowest_empty": -4.1}}, "dipole_e_Å": -1.5}, {"state": "the leaving gas", "is": "a molecule of CO", "bonded_neighbours_Å": {"C134": "O135 1.13"}, "bader_charges_e": {"C134": 1.21}, "homo_lumo_gap_eV": {"r²SCAN+rVV10": 7.82, "HSE06-D3(BJ)": 9.19}}], "vibrations_at_its_top": {"method": "r²SCAN+rVV10, harmonic, with imaginary wavenumbers written as negative", "moving_atoms": "C6MoO6", "zero_point_energy_less_the_reactants_eV": -0.03, "wavenumbers_per_cm": [2167, 2129, 2049, 2013, 2006, 2001, 639, 608, 605, 562, 553, 539, 505, 487, 420, 410, 388, 386, 378, 365, 345, 252, 131, 122, 111, 99, 86, 84, 80, 75, 70, 63, 51, 38, 33, 28, 22, 15, -85]}, "positions_Å": {"the saddle": "Si87 -5.32 9.21 15.28; O113 -5.26 9.12 16.94; H114 -6.07 8.69 17.28; Mo133 -4.38 9.04 20.16; C134 -6.79 11.04 19.35; O135 -7.72 11.26 19.95; C136 -2.45 9.46 19.64; O137 -1.33 9.63 19.47; C138 -4.06 7.11 19.58; O139 -3.78 6.01 19.45; C140 -4.48 10.89 21.06; O141 -4.46 11.86 21.65; C142 -6.24 8.47 20.82; O143 -7.24 8.10 21.24; C144 -3.68 8.43 21.85; O145 -3.26 8.06 22.86", "the surface after the step": "Si87 -5.32 9.21 15.28; O113 -5.36 9.10 16.96; H114 -6.21 8.65 17.18; Mo133 -4.93 9.36 19.38; C136 -2.89 9.19 19.37; O137 -1.75 9.12 19.48; C138 -5.15 7.33 19.58; O139 -5.27 6.23 19.86; C140 -4.67 11.38 19.57; O141 -4.50 12.48 19.83; C142 -6.96 9.58 19.58; O143 -8.08 9.71 19.78; C144 -4.80 9.36 21.32; O145 -4.72 9.35 22.47"}}], "rates": {"about": "Rates are by transition-state theory, from each named method's energies on r²SCAN+rVV10's structures, with a value for each temperature. The spread is the range of the methods' logarithms. rev-vdW-DF2 and optB88-vdW are close kin, so their agreement shows little. Gases are ideal, with their translation, rigid rotation, symmetry number and spin. Calculated vibrations are r²SCAN+rVV10's harmonic ones, of the whole molecule and of the surface's light atoms that it engages. A small imaginary one counts as real, and any under 50 cm⁻¹ is raised to that. Every site is taken to cover 0.2 nm², to match the calculated one, to ignore its neighbours and to trap each molecule that strikes it while it's empty. Desorption follows from that by detailed balance. “At once” marks a constant over kT/h, about 10¹³ s⁻¹, where this theory fails and no spread is given. A reaction's rate is how fast an unreacted site is converted for good, if that were its only reaction. A product can fall back until its by-product leaves, or until a further step uses it up, which is assumed to take a second. Only the time that a site spends unreacted is counted, so a rate can exceed that step's. The rate includes the wait for a molecule, so it can't exceed the collisions, and methods that all reach that limit may still differ on the barrier. Tunnelling, other conformers and a weakly bound molecule's free gliding are left out, so the spread isn't the whole error. These are single steps on an ideal face, and not rates of growth.", "celsius": [150, 250, 350, 450], "gas_pressure_Pa": 10, "log10_collisions_with_a_site_per_second": [4.2, 4.2, 4.1, 4.1], "the_whole_molecule": {"vibrations": "calculated", "entropy_of_adsorption_J_per_mol_K_at_250_C_and_1_bar": -167, "desorption": {"log10_rate_constant_per_second": {"r²SCAN+rVV10": ["at once", "at once", "at once", "at once"], "rev-vdW-DF2": ["at once", "at once", "at once", "at once"], "optB88-vdW": [12.0, 12.9, "at once", "at once"], "HSE06-D3(BJ)": [12.6, "at once", "at once", "at once"], "ωB97M-V": [12.7, "at once", "at once", "at once"]}}, "log10_share_of_sites_taken_if_it_did_not_react": {"r²SCAN+rVV10": [-8.8, -9.6, -10.1, -10.4], "rev-vdW-DF2": [-10.1, -10.6, -10.9, -11.1], "optB88-vdW": [-7.8, -8.8, -9.4, -9.8], "HSE06-D3(BJ)": [-8.4, -9.3, -9.8, -10.2], "ωB97M-V": [-8.5, -9.3, -9.9, -10.2], "spread": [2.3, 1.8, 1.5, 1.3]}}, "reactions": [{"equation": "Mo(CO)₆ → Mo(CO)₅* + CO", "vibrations": "calculated", "over_its_transition_state_from_the_bound_molecule": {"log10_prefactor_per_second_at_250_C": 13.3, "arrhenius_activation_energy_eV_at_250_C": {"r²SCAN+rVV10": 1.48, "rev-vdW-DF2": 1.5, "optB88-vdW": 1.42, "HSE06-D3(BJ)": 1.43, "ωB97M-V": 1.35}, "log10_rate_constant_per_second": {"r²SCAN+rVV10": [-4.3, -0.9, 1.4, 3.0], "rev-vdW-DF2": [-4.6, -1.2, 1.1, 2.8], "optB88-vdW": [-3.6, -0.4, 1.8, 3.4], "HSE06-D3(BJ)": [-3.7, -0.5, 1.7, 3.3], "ωB97M-V": [-2.7, 0.3, 2.4, 3.9], "spread": [1.9, 1.5, 1.3, 1.1]}}, "log10_reverse_rate_constant_per_second": {"r²SCAN+rVV10": [5.3, 6.6, 7.5, 8.1], "rev-vdW-DF2": [6.1, 7.3, 8.0, 8.6], "optB88-vdW": [5.5, 6.7, 7.6, 8.2], "HSE06-D3(BJ)": [5.4, 6.7, 7.5, 8.2], "ωB97M-V": [4.8, 6.1, 7.1, 7.8], "spread": [1.3, 1.2, 0.9, 0.8]}, "desorption_of_its_by_product": {"log10_prefactor_per_second_at_250_C": 13.8, "arrhenius_activation_energy_eV_at_250_C": {"r²SCAN+rVV10": 0.08, "optB88-vdW": 0.12, "ωB97M-V": 0.08}, "log10_rate_constant_per_second": {"r²SCAN+rVV10": [12.8, 13.0, "at once", 13.2], "rev-vdW-DF2": ["at once", "at once", "at once", "at once"], "optB88-vdW": [12.3, 12.6, 12.7, 12.9], "HSE06-D3(BJ)": [12.9, "at once", "at once", "at once"], "ωB97M-V": [12.8, 13.0, 13.1, 13.2]}}, "log10_chance_that_a_colliding_molecule_reacts_before_it_leaves": {"r²SCAN+rVV10": [-17.3, -14.7, -12.8, -11.5], "rev-vdW-DF2": [-18.9, -15.9, -13.9, -12.4], "optB88-vdW": [-15.6, -13.3, -11.7, -10.5], "HSE06-D3(BJ)": [-16.4, -13.9, -12.2, -10.9], "ωB97M-V": [-15.4, -13.2, -11.6, -10.4], "spread": [3.5, 2.7, 2.3, 2.0]}, "log10_rate_per_site_per_second": {"r²SCAN+rVV10": [-13.1, -10.5, -8.7, -7.4], "rev-vdW-DF2": [-14.7, -11.8, -9.8, -8.3], "optB88-vdW": [-11.4, -9.1, -7.6, -6.4], "HSE06-D3(BJ)": [-12.2, -9.7, -8.1, -6.9], "ωB97M-V": [-11.2, -9.0, -7.5, -6.3], "spread": [3.5, 2.8, 2.3, 2.0]}}]}, "run_times": ["placing of the adsorbate's starts, by geometry alone: 3 s on 4 vCPUs (AMD EPYC).", "relaxations with a learned potential, and not DFT, 2 runs (145 atoms): 4 to 54 s each on one shared H100.", "anneals by molecular dynamics, and relaxations with a learned potential, and not DFT, 2 runs (143 to 145 atoms): 33 to 72 s each on one shared H100.", "search for poses with the learned potential PET-MAD-S 1.6.0 and D3 (145 atoms): 1,186 s on 16 vCPUs (Intel Xeon).", "r²SCAN+rVV10 relaxation, with the learned potential PET-MAD choosing the steps, 10 runs (132 to 145 atoms): 34 to 167 s each on 16 vCPUs (AMD EPYC, Intel Xeon).", "r²SCAN+rVV10 single point, with a search for lower electronic states, 8 runs (132 to 145 atoms): 39 to 231 s each on 16 vCPUs (AMD EPYC, Intel Xeon).", "r²SCAN+rVV10 relaxation of a molecule in the DFT code, with the learned potential PET-MAD choosing the steps, 2 runs (2 to 13 atoms): 12 to 85 s each on 8 vCPUs (AMD EPYC).", "r²SCAN+rVV10 single point of a molecule in the DFT code, with a search for lower electronic states, 2 runs (2 to 13 atoms): 17 to 46 s each on 8 vCPUs (AMD EPYC).", "search for the step's paths with the learned potential PET-MAD and D3(BJ) (145 atoms): 4,481 s on 16 vCPUs (Intel Xeon).", "first guesses at the step's saddles with the learned potential PET-MAD and D3(BJ) (145 atoms): 819 s on 16 vCPUs (AMD EPYC).", "searches for saddles and their ends with a learned potential, and not DFT, 3 runs (145 atoms): 70 to 519 s each on one shared H100.", "turning groups about their bonds, with no energies: 3 s on 4 vCPUs (AMD EPYC).", "checks of the proposed structures with the learned potential PET-MAD and D3(BJ) (145 atoms): 174 s on 8 vCPUs (AMD EPYC).", "r²SCAN+rVV10 search for saddles and their ends in the DFT code, with the learned potential PET-MAD choosing the steps (145 atoms): 1,121 s on 32 vCPUs (Intel Xeon).", "rev-vdW-DF2 single point of a molecule in the DFT code, with a search for lower electronic states, 2 runs (2 to 13 atoms): 16 to 25 s each on 8 vCPUs (AMD EPYC).", "optB88-vdW single point of a molecule in the DFT code, with a search for lower electronic states, 2 runs (2 to 13 atoms): 16 to 25 s each on 8 vCPUs (AMD EPYC).", "HSE06-D3(BJ) single point of a molecule in the DFT code, with a search for lower electronic states (13 atoms): 9 s on one H200.", "ωB97M-V single point of a molecule in the DFT code, with a search for lower electronic states (13 atoms): 17 s on one H200.", "HSE06-D3(BJ) single point of a molecule in the DFT code, with a search for lower electronic states (2 atoms): 18 s on 8 vCPUs (AMD EPYC).", "ωB97M-V single point of a molecule in the DFT code, with a search for lower electronic states (2 atoms): 30 s on 8 vCPUs (AMD EPYC).", "rev-vdW-DF2 single point, with a search for lower electronic states, 2 runs (132 to 145 atoms): 31 to 75 s each on 16 vCPUs (AMD EPYC, Intel Xeon).", "optB88-vdW single point, with a search for lower electronic states, 2 runs (132 to 145 atoms): 33 to 60 s each on 16 vCPUs (AMD EPYC).", "HSE06-D3(BJ) single point, with a search for lower electronic states, 2 runs (132 to 145 atoms): 134 to 208 s each on 16 vCPUs (AMD EPYC).", "ωB97M-V single point, with a search for lower electronic states, 2 runs (132 to 145 atoms): 512 to 580 s each on 16 vCPUs (AMD EPYC, Intel Xeon).", "rev-vdW-DF2 single points on 4 structures in the DFT code, with a search for lower electronic states (145 atoms): 745 s on 16 vCPUs (Intel Xeon).", "optB88-vdW single points on 4 structures in the DFT code, with a search for lower electronic states (145 atoms): 474 s on 16 vCPUs (Intel Xeon).", "HSE06-D3(BJ) single points on 4 structures in the DFT code, with a search for lower electronic states (145 atoms): 1,337 s on 16 vCPUs (Intel Xeon).", "ωB97M-V single points on 4 structures in the DFT code, with a search for lower electronic states (145 atoms): 4,673 s on 16 vCPUs (Intel Xeon).", "r²SCAN+rVV10 force constants by finite differences in the DFT code, 6 runs (132 to 145 atoms): 201 to 1,200 s each on 16 vCPUs (AMD EPYC, Intel Xeon).", "r²SCAN+rVV10 force constants by finite differences in the DFT code, 2 runs (2 to 13 atoms): 85 to 432 s each on 8 vCPUs (AMD EPYC, Intel Xeon)."]}